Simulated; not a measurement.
{"formula": "Zr3Pd4Cu2", "space_group": "C2/m", "property": "relaxed structure and formation energy", "method": {"name": "r²SCAN", "program": "dft", "known_error": "On alloys and other crystals with few anions or none in our tests, it missed measured formation enthalpies by 0.05 eV per atom and volumes by 1.5% on average. Its competing phases and elements may have used any of our builds. Put on one zero, their energies agreed within 0.13 meV per atom in nine of ten, but about one magnetic run in fifty ended in another state."}, "notes": ["A learned potential took the relaxation's first steps, and DFT finished it. No distortion of lower symmetry was looked for, except any that an order of spins or orbitals brings, so the crystal may be unstable against one.", "The hull is built from a list of measured and predicted phases of these elements, in the same method. Most of those were relaxed by a learned potential and then loosely by DFT, which in a few left the potential's cell as it was.", "In our tests the cohesive energies of 22 transition metals missed by 0.4 eV per atom on average, and a compound carries its elements' errors in proportion.", "The states at the Fermi level are averaged over about 0.1 eV.", "A label such as Zr1 counts that element's sites, in the structure's order.", "The formation energy is relative to ω-Zr (lower in r²SCAN than its usual form), fcc Pd (ferromagnetic in r²SCAN, unlike the real metal; the moments lower that metal by about 10 meV per Pd atom) and fcc Cu.", "Our list of phases has no other structure of this formula, so none was compared."], "values": {"formation_energy_eV_per_atom": -0.584, "energy_above_hull_meV_per_atom": 31, "cohesive_energy_eV_per_atom": 5.17, "band_gap_eV": 0.0, "states_at_fermi_level_per_eV_per_atom": 0.4, "unenhanced_sommerfeld_coefficient_mJ_per_K2_per_mol_of_atoms": 0.95, "density_g_per_cm3": 9.2, "volume_Å3_per_atom": 16.58, "magnetic_order": "none", "dimensions_of_bonding": 3, "is_polar": false, "nearest_neighbours_Å": {"Cu–Cu": 2.65, "Zr–Pd": 2.72}, "neighbours": {"Zr1": "6 Pd (4 at 2.75 and 2 at 2.79 Å), 4 Cu at 2.90 Å and 4 Zr (2 at 3.45 and 2 at 3.47 Å)", "Zr2": "7 Pd at 2.72 to 2.88 Å, 3 Cu (1 at 2.73 and 2 at 2.80 Å) and 4 Zr (2 at 3.45 and 2 at 3.47 Å)", "Pd1": "4 Zr (2 at 2.72, 1 at 2.79 and 1 at 2.88 Å), 3 Cu (2 at 2.74 and 1 at 3.20 Å) and 4 Pd (2 at 2.92 and 2 at 2.94 Å)", "Pd2": "6 Zr (2 at 2.75, 2 at 2.79 and 2 at 2.86 Å), 1 Cu at 2.76 Å and 3 Pd (1 at 2.84 and 2 at 2.94 Å)", "Cu": "2 Cu at 2.65 Å, 5 Zr (1 at 2.73, 2 at 2.80 and 2 at 2.90 Å) and 4 Pd (2 at 2.74, 1 at 2.76 and 1 at 3.20 Å)"}, "lowest_mixture_of_other_formulas": [{"formula": "Zr2Pd3Cu", "space_group": "P4mm", "share_of_atoms": 0.667, "formation_energy_eV_per_atom": -0.667, "structure_is_from": "OQMD"}, {"formula": "ZrPd", "space_group": "Cmcm", "share_of_atoms": 0.167, "formation_energy_eV_per_atom": -0.68, "structure_is_from": "the Materials Project"}, {"formula": "ZrPdCu4", "space_group": "F-43m", "share_of_atoms": 0.167, "formation_energy_eV_per_atom": -0.342, "structure_is_from": "OQMD"}], "energy_above_that_mixture_meV_per_atom": 31}, "structure": {"cell": {"a": 13.315, "b": 3.473, "c": 6.973, "beta": 112.27}, "sites": [["Zr", "2a", 0, 0, 0], ["Zr", "4i", 0.1348, 0, 0.6634], ["Pd", "4i", 0.2045, 0, 0.3197], ["Pd", "4i", 0.4738, 0, 0.6791], ["Cu", "4i", 0.3254, 0, 0.0011]], "relaxed_in": "r²SCAN", "before_relaxation": {"source": "a calculated one from the Alexandria database", "space_group": "C2/m", "cell": {"a": 13.5, "b": 3.482, "c": 7.061, "beta": 112.47}, "sites": [["Zr", "2a", 0, 0, 0], ["Zr", "4i", 0.1348, 0, 0.6627], ["Pd", "4i", 0.2038, 0, 0.3213], ["Pd", "4i", 0.4744, 0, 0.6787], ["Cu", "4i", 0.3263, 0, 0.0005]]}}, "notes_on_the_results": {"notes": ["No lower state came from starting with parallel spins."]}, "run_times": {"relaxation_and_ground_state": ["The learned potential PET-MAD, first guess at the structure, which DFT may not use (9 atoms): 9 s on 4 vCPUs (Intel Xeon).", "r²SCAN single point, 4 runs (9 atoms): from 10 s (200 k-points, light settings) to 18 s (200 k-points, spin-polarised, light settings) on 4 vCPUs (AMD EPYC), summing to 53 s.", "r²SCAN single point (9 atoms, 588 k-points): 24 s on 16 vCPUs (Intel Xeon).", "r²SCAN relaxation, 2 runs (9 atoms): 21 s (288 k-points, 6 steps) and 29 s (588 k-points, 5 steps) on 16 vCPUs (Intel Xeon).", "r²SCAN single point with band energies (9 atoms, 384 k-points, bands at 424 k-points): 27 s on 16 vCPUs (Intel Xeon).", "Together these used 31 vCPU-minutes."]}}